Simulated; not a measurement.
{"formula": "MgInRhO4", "space_group": "P4_122", "property": "Bader charges", "method": {"name": "r²SCAN, with Bader's analysis of the density", "program": "our DFT code", "known_error": "In our tests on over 100 crystals, our DFT code's and VASP's mean charges of an element differed by 0.01 e in the median, and by about 0.3 e at most, in perchlorates, where our DFT code's match a calculation with all the electrons."}, "notes": ["Sites are numbered by element in the order of the structure's list, and are given only where an element's atoms differ by 0.05 e or more.", "A Bader charge is not an oxidation state: in a salt it's usually smaller, and in an alloy it also counts how the atoms share the space.", "Our own script averages the atoms' charges, and gives any maximum of the density on a bond between two like atoms of a non-metal or metalloid to those atoms.", "The remaining notes are on the crystal's structure and ground state.", "The gap of an oxide of Zn, Cd, In or tetravalent Sn in r²SCAN is often half the real one."], "values": {"mean_charges_e": {"Mg": 1.75, "In": 1.93, "Rh": 1.33, "O": -1.25}, "charges_of_unlike_sites_e": {"O1": -1.31, "O2": -1.2}, "mean_basin_volumes_Å3": {"Mg": 5.5, "In": 11.3, "Rh": 11.8, "O": 13.7}}, "structure": {"cell": {"a": 6.176, "c": 8.728}, "sites": [["Mg", "4c", 0.2535, 0.2535, 0.375], ["In", "4a", 0, 0.2577, 0], ["Rh", "4b", 0.5, 0.2564, 0], ["O", "8d", 0.0194, 0.2605, 0.7513], ["O", "8d", 0.2623, 0.4893, 0.986]], "relaxed_in": "r²SCAN", "starting_structure": "a calculated one from the Open Quantum Materials Database"}, "ground_state": {"method": "r²SCAN", "program": "our DFT code", "energy_above_hull_meV_per_atom": 18, "magnetic_order": "none"}, "run_times": {"this_property": ["Our DFT code, r²SCAN single point with Bader charges (28 atoms, 108 k-points): 41 s on 4 vCPUs (AMD EPYC)."]}}